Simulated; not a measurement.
{"series": "Adatoms on one layer of pseudomorphic Co on Ru(0001)", "what_changes": "the adatom", "about": "These values are gathered from the members' own records, and the series may have further members that aren't given here. A pair of members is compared in the methods that have both. The methods disagree on it if two put it in opposite orders, each by more than any stated margin, and it's otherwise too close to tell if one is within that margin. Signs are counted likewise. A percentage is null where the mean size is within the margin. Agreement between methods doesn't show that they're right.", "quantities": [{"quantity": "barrier for hopping, in the easiest direction, in eV", "methods_and_checks": ["Plane-wave PAW in the DFT code. Sites and paths were searched on a learned potential that was corrected to each member's first method, and were converged in every semilocal one, while any hybrid's values are single points. A barrier for hopping is the highest saddle on the lowest route that was found from the adatom's lowest site to a copy of it, less that site's energy. On flat faces, mostly of metals, r²SCAN+rVV10's barriers have a median error of 26% against 87 measurements, which misses our mark of 20%. No strained, capped, alloyed or partly covered metal was among them."], "members": [{"member": "Co", "note": "Its own record lists a doubt.", "PBEsol": 0.178, "r²SCAN+rVV10": 0.318, "RPBE": 0.12}, {"member": "Cu", "note": "Its own record lists a doubt.", "PBEsol": 0.096, "r²SCAN+rVV10": 0.1, "RPBE": 0.078}, {"member": "Ru", "note": "Its own record lists a doubt, and the adatom is only metastable on the surface. A rearranged structure has an adsorption energy of -6.74 eV in PBEsol.", "PBEsol": 0.525, "r²SCAN+rVV10": 0.439, "RPBE": 0.109}], "agreement": {"margin": 0.02, "all methods": {"on_each_member's_sign": {"agree": 3, "disagree": 0}, "on_each_pair's_order": {"agree": 2, "disagree": 0, "too_close_to_tell": 1}}, "r²SCAN+rVV10 against PBEsol": {"on_each_member's_sign": {"agree": 3, "disagree": 0}, "on_each_pair's_order": {"agree": 3, "disagree": 0}, "mean_difference": 0.0193, "mean_absolute_difference_as_percent_of_the_mean_size": 28.8, "mean_absolute_difference_in_changes_between_members_as_percent_of_their_mean_size": 52.7}, "RPBE against PBEsol": {"on_each_member's_sign": {"agree": 3, "disagree": 0}, "on_each_pair's_order": {"agree": 2, "disagree": 0, "too_close_to_tell": 1}, "mean_difference": -0.164, "mean_absolute_difference_as_percent_of_the_mean_size": 61.6, "mean_absolute_difference_in_changes_between_members_as_percent_of_their_mean_size": 92.8}}}, {"quantity": "barrier for exchange with a surface atom, in eV", "methods_and_checks": ["Plane-wave PAW in the DFT code. Sites and paths were searched on a learned potential that was corrected to each member's first method, and were converged in every semilocal one, while any hybrid's values are single points. In an exchange the adatom takes a surface atom's place, and that atom becomes the adatom. On flat faces, mostly of metals, r²SCAN+rVV10's barriers have a median error of 26% against 87 measurements, which misses our mark of 20%. No strained, capped, alloyed or partly covered metal was among them."], "members": [{"member": "Co", "note": "Its own record lists a doubt.", "PBEsol": 0.417, "r²SCAN+rVV10": 0.667, "RPBE": 0.618}, {"member": "Cu", "note": "Its own record lists a doubt.", "r²SCAN+rVV10": 0.516}, {"member": "Ru", "note": "Its own record lists a doubt, and the adatom is only metastable on the surface. A rearranged structure has an adsorption energy of -6.74 eV in PBEsol.", "r²SCAN+rVV10": 0.654, "RPBE": 0.359}], "agreement": {"margin": 0.02, "all methods": {"on_each_member's_sign": {"agree": 2, "disagree": 0}, "on_each_pair's_order": {"agree": 0, "disagree": 0, "too_close_to_tell": 1}}, "RPBE against r²SCAN+rVV10": {"on_each_member's_sign": {"agree": 2, "disagree": 0}, "on_each_pair's_order": {"agree": 0, "disagree": 0, "too_close_to_tell": 1}, "mean_difference": -0.172, "mean_absolute_difference_as_percent_of_the_mean_size": 26.0, "mean_absolute_difference_in_changes_between_members_as_percent_of_their_mean_size": null}}}, {"quantity": "adsorption energy, in eV", "methods_and_checks": ["Plane-wave PAW in the DFT code. Sites and paths were searched on a learned potential that was corrected to each member's first method, and were converged in every semilocal one, while any hybrid's values are single points. An adsorption energy is from the clean slab and the free atom, and is negative where the atom binds. Against 26 measured adsorption energies of metal atoms, nearly all on metals, r²SCAN+rVV10's median error is 26% (0.53 eV; always guessing the measured median gives 15%), and it binds too strongly in 21. That misses our mark of 10%."], "members": [{"member": "Co", "note": "Its own record lists a doubt.", "PBEsol": -4.901, "r²SCAN+rVV10": -4.21, "RPBE": -3.569}, {"member": "Cu", "note": "Its own record lists a doubt.", "PBEsol": -3.481, "r²SCAN+rVV10": -3.479, "RPBE": -2.603}, {"member": "Mo", "note": "Its own record lists a doubt, and the adatom is only metastable on the surface. A rearranged structure has an adsorption energy of -6.32 eV in PBEsol.", "PBEsol": -6.004, "r²SCAN+rVV10": -4.352, "RPBE": -4.182}, {"member": "Ru", "note": "Its own record lists a doubt, and the adatom is only metastable on the surface. A rearranged structure has an adsorption energy of -6.74 eV in PBEsol.", "PBEsol": -6.259, "r²SCAN+rVV10": -5.382, "RPBE": -4.436}], "agreement": {"margin": 0.02, "all methods": {"on_each_member's_sign": {"agree": 4, "disagree": 0}, "on_each_pair's_order": {"agree": 6, "disagree": 0}}, "r²SCAN+rVV10 against PBEsol": {"on_each_member's_sign": {"agree": 4, "disagree": 0}, "on_each_pair's_order": {"agree": 6, "disagree": 0}, "mean_difference": 0.805, "mean_absolute_difference_as_percent_of_the_mean_size": 15.6, "mean_absolute_difference_in_changes_between_members_as_percent_of_their_mean_size": 54.4}, "RPBE against PBEsol": {"on_each_member's_sign": {"agree": 4, "disagree": 0}, "on_each_pair's_order": {"agree": 6, "disagree": 0}, "mean_difference": 1.46, "mean_absolute_difference_as_percent_of_the_mean_size": 28.4, "mean_absolute_difference_in_changes_between_members_as_percent_of_their_mean_size": 35.2}}}]}